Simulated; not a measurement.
{"formula": "CsKSb2O4", "space_group": "C2", "property": "spin–orbit splittings at the band edges", "method": {"name": "r²SCAN with spin–orbit coupling", "program": "dft", "known_error": "In our tests on 11 semiconductors with no atom heavier than tellurium, r²SCAN's split-off energies were typically 5% under the measured ones (in Carrier and Wei, arXiv:cond-mat/0403409), while its gaps are usually too narrow, and its spin splittings have had only one test against measurement (Sakano et al., arXiv:1205.3005)."}, "notes": ["The bands, and so the gap, were made self-consistent with spin–orbit coupling, with no atom moved.", "Coordinates of k are in the reciprocal axes of the conventional cell.", "The remaining notes are on the crystal's structure and ground state.", "The gap in r²SCAN is typically 20 to 30% too narrow, by our tests."], "structure": {"cell": {"a": 7.865, "b": 9.996, "c": 5.554, "beta": 123.77}, "sites": [["Cs", "2a", 0, 0, 0], ["K", "2b", 0, 0.7253, 0.5], ["Sb", "2a", 0, 0.4193, 0], ["Sb", "2b", 0, 0.2563, 0.5], ["O", "4c", 0.1818, 0.3757, 0.4586], ["O", "4c", 0.1817, 0.2971, 0.9632]], "relaxed_in": "r²SCAN", "starting_structure": "a calculated one from the Open Quantum Materials Database"}, "values": {"r²SCAN_gap_without_the_coupling_eV": 2.72, "r²SCAN_gap_with_the_coupling_eV": 2.71, "valence_top_at": "near k = (0.03, 0.42, 0)", "conduction_bottom_at": "near k = (0.21, 0.99, 0.04)", "valence_spin_splitting_meV": 0, "conduction_spin_splitting_meV": 15}, "ground_state": {"method": "r²SCAN", "program": "dft", "energy_above_hull_meV_per_atom": 21, "magnetic_order": "none"}, "notes_on_the_results": {"notes": ["Without the coupling, neither edge is a threefold level that lies clear of the other bands, so no split-off energy is given.", "Spins at the valence edge: the band's two branches lie within 1 meV of each other. The edge is a valley away from the k-points at which time reversal makes them meet, so it has no linear coefficient.", "Spins at the conduction edge: the band's two branches lie 15 meV apart, with their spins roughly along [0 0 1]. The edge is a valley away from the k-points at which time reversal makes them meet, so it has no linear coefficient. Of such points the band comes nearest to the edge at the zone-boundary point k = (0, 1, 0), 87 meV higher, near which its branches part by 2αk, with α of 0.08 eV Å roughly along [2 0 3] and next to nothing across it."]}, "run_times": {"this_property": ["r²SCAN+SOC single point with band energies (8 atoms, 60 k-points, with a search for the band edges over many further k-points): 31 s on 16 vCPUs (Intel Xeon)."]}}